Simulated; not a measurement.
{"formula": "Cs2PdSe8", "space_group": "I4_1/acd", "property": "the gap in a hybrid made for molecules, with unscreened exchange at long range", "method": {"name": "a long-range corrected hybrid, starting from the crystal as relaxed in r²SCAN+rVV10", "program": "dft", "settings": {"hybrid": "LC-wPBE"}, "run_in": "LC-ωPBE", "as_run": ["The DFT code calculated the crystal as relaxed in r²SCAN+rVV10, with no atom moved, in LC-ωPBE, which has no exact exchange at short range and 100% at long range, on PBE."], "in_general": "CAM-B3LYP (Yanai et al., 2004) and LC-ωPBE (Vydrov and Scuseria, 2006) lack a crystal's screening. Spin–orbit coupling and zero-point motion are left out. Allowing for those, in our tests CAM-B3LYP's gaps were 1 to 3 eV too wide in semiconductors and main-group oxides, and LC-ωPBE's 4 to 5, reaching 5 and 7 with partly filled d shells. CAM-B3LYP was within about 1 eV in alkali halides and alkaline-earth fluorides. The DFT code gives the levels and the moments. Our own scripts find the band edges, taking levels between the k-mesh's points from a like hybrid of shorter range."}, "notes": ["The DFT code calculated the crystal as relaxed in r²SCAN+rVV10, with no atom moved, in LC-ωPBE, which has no exact exchange at short range and 100% at long range, on PBE."], "structure": {"origin_choice": 2, "cell": {"a": 15.015, "c": 12.819}, "sites": [["Cs", "16f", 0.1164, 0.3664, 0.125], ["Pd", "8a", 0, 0.25, 0.375], ["Se", "32g", 0.0295, 0.0902, 0.8856], ["Se", "32g", 0.0953, 0.0031, 0.343]], "relaxed_in": "r²SCAN+rVV10", "starting_structure": "a calculated one from the Materials Project"}, "values": {"band_gap_by_LC-ωPBE_in_eV": 6.81}, "notes_on_the_results": {"notes": ["Band gap (LC-ωPBE): 6.81 eV, direct, at a point near k = (1, 0, 0.07). r²SCAN+rVV10's own gap is 1.37 eV, and direct. Here k is in the reciprocal axes of the conventional cell."]}, "run_times": {"this_calculation": ["LC-ωPBE single point (44 atoms, 4 k-points): 8.9 min on 32 vCPUs (AMD EPYC).", "The DFT code, double-range-separated hybrid single point with band energies (44 atoms, 4 k-points, bands at 1 k-point): 11 min on 32 vCPUs (AMD EPYC).", "Together these used 11 vCPU-hours."]}}